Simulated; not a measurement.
{"formula": "Ba2ScSbO6", "space_group": "Fm-3m", "property": "large polarons", "method": {"name": "r²SCAN, by Fröhlich's model and Feynman's solution of it, from the band masses, the Born charges and the vibrations at Γ", "program": "dft", "known_error": "In our tests on six simple semiconductors and halides, the electrons' coupling lay within 20% of the value that follows from measurements in five (listed by Devreese, arXiv:cond-mat/0004497) and was half of it in CuCl (whose measured phonon we took from memory), and holes, edges of d or f bands and compounds of Pb, Bi or Po weren't tested."}, "notes": ["Spin–orbit coupling is left out. Where the edge is made of the p, d or f levels of Sb, it can change a mass severalfold, and the other values change with the mass.", "Masses are in electron masses, at the polar phonons' energy from each band edge, and α is the Fröhlich coupling. The model leaves out short-range forces, which can trap a carrier whatever its α.", "The remaining notes are on the crystal's structure and ground state.", "The gap in r²SCAN is typically 20 to 30% too narrow, by our tests."], "caution": "Some of these results are doubtful; see the notes after them.", "structure": {"cell": {"a": 8.221}, "sites": [["Ba", "8c", 0.25, 0.25, 0.25], ["Sc", "4a", 0, 0, 0], ["Sb", "4b", 0.5, 0.5, 0.5], ["O", "24e", 0.257, 0, 0]], "relaxed_in": "r²SCAN", "starting_structure": "a calculated one from the Materials Cloud three-dimensional crystals database, as copied in the data set Massive Atomic Diversity"}, "values": {"electron_frohlich_coupling": 2.11, "electron_polaron_binding_meV": 144, "electron_polaron_mass_m_e": 0.88, "hole_frohlich_coupling": 3.74, "hole_polaron_binding_meV": 262, "hole_polaron_mass_m_e": 4.8, "mean_longitudinal_polar_phonon_meV": 66}, "ground_state": {"method": "r²SCAN", "program": "dft", "energy_above_hull_meV_per_atom": 0, "magnetic_order": "none"}, "notes_on_the_results": {"notes": ["ε∞ is 4.20 and ε₀ is 20.2, and 1/ε∞ − 1/ε₀, as a mean over directions, is 0.189. The longitudinal polar modes that screen most lie between 55 and 87 meV.", "Electrons, at X: the conductivity mass is 0.59, and α uses ⟨√m⟩² = 0.59. Summed over the polar modes, α is 2.11, and with a mean phonon of 66 meV the length √(ħ/2mω) is 9.9 Å. The polaron is bound by 144 meV, and its mass is 0.88.", "Holes, at Γ: the conductivity mass is 1.9, and α uses ⟨√m⟩² = 1.8, over 3 bands. Summed over the polar modes, α is 3.74, and with a mean phonon of 66 meV the length √(ħ/2mω) is 5.6 Å. The polaron is bound by 262 meV, and its mass is 4.8. The bands' mixing, which is left out, would make the polaron heavier. By direction and band, the masses run from about 0.85 to 15 or more, so one mass stands for them only roughly. So heavy a carrier, with so short a length, may really be a small polaron, which this model doesn't describe."]}, "run_times": {"this_property": ["r²SCAN DFPT Γ-point phonons, permittivity and Born charges with their ground state (10 atoms, 4×4×4 k-mesh, 4×4×4 k-mesh for the density and further k-points of its own for the field's response): 37 s on 4 vCPUs (AMD EPYC).", "r²SCAN single point with band energies, 2 runs (10 atoms, 4×4×4 k-mesh): 8 s (bands at 49 k-points) and 9 s (bands at 56 k-points) on 4 vCPUs (AMD EPYC).", "Together these used 3.6 vCPU-minutes."]}}